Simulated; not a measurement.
{"reaction": "Hf(NMe2)3(OEt) → Hf(NMe2)2(OEt) + NMe2", "what": "Loss of NMe2 from tris(dimethylamido)(ethoxo)hafnium as a radical, in the gas", "ligands": {"NMe2": "dimethylamido", "OEt": "ethoxo"}, "about": "Each species is calculated as one uncharged molecule in vacuum, in its lowest form found, whatever its form in a real solid, liquid or vapour. Molecules are chosen to fill series, and some have never been made.", "series": ["Loss of NMe2 from M(NMe2)3(OEt) as a radical, in the gas", "Loss of X from Hf(OEt)X3 as a radical, in the gas", "Loss of NMe2 from Hf(NMe2)3Z as a radical, in the gas"], "method": {"program": "The DFT code, in Gaussian basis sets, with all electrons and scalar relativity (X2C).", "structures": "Shapes, conformers and spins were searched with the learned potential OrbMol-v2. The lowest few of each spin were then relaxed in PBE0-D3(BJ), which also gave the harmonic vibrations. That used x2c-TZVPPall on C and H, and the energies' basis on other atoms.", "energies": "Single points on those structures, each with a search for lower electronic states, in x2c-TZVPPall (quadruple zeta from K on) with added diffuse functions, and with no counterpoise correction. Open shells are unrestricted, and so is a singlet where that lowers it. Each species has the spin that is lowest in ωB97M-V, which is the main method. ωB97M(2) is a double hybrid. Its second-order term can fail badly for a partly filled d shell, above all in the first row.", "CCSD(T)": "On restricted Hartree–Fock orbitals, in x2c-TZVPPall, plus MP2's change on going to x2c-QZVPPall with added diffuse functions. Hf to Hg instead have cc-pwCVTZ-PP and cc-pwCVQZ-PP, with core potentials. The valence is correlated, with any shells just under it, and the rest is frozen. It isn't extrapolated to a complete basis.", "thermal_terms": "An ideal gas at 1 bar, of rigid rotors with PBE0-D3(BJ)'s unscaled harmonic vibrations. The entropy of modes under about 100 cm⁻¹ is damped by Grimme's formula. Only one conformer counts, so entropies and free energies of floppy molecules are rough. All the methods share these terms, and the spin–orbit shift.", "charges_and_bond_orders": "Intrinsic charges and spin populations come from the DFT code's own form of intrinsic atomic orbitals, and bond orders are Wiberg–Mayer indices in similar orbitals.", "spin_orbit_coupling": "Its shift is that of self-consistent two-component PBE0, in a triple-zeta basis with spin–orbit core potentials on heavy atoms. A light degenerate radical has its first-order lowering instead, and a free F, Cl or Br atom has its hydride's shift plus that lowering (an atom's from the DFT code's built-in PBE atom)."}, "check_against_measurements": "This reaction counts as unchecked, as the check had too few cases like it. On 30 measured transition metals' bond enthalpies (nearly all to F, Cl or methyl, and none of them to Zr or Hf), ωB97M-V is off by a mean of 18 kJ/mol (4.8%), and passes the marks that were set beforehand.", "check_of_the_search": "Of 139 random reactions that were searched again, with 2.5 times the effort and other random starts, 0 of 263 species and 2 of 32 saddles came out over 4 kJ/mol lower. The largest fall in a barrier was 41 kJ/mol (13%). The reaction enthalpies moved by a mean of 0.1 kJ/mol (0.04%). That leaves out 1 whose repeat hadn't ended.", "products_less_reactants": {"enthalpy_at_298_K_kJ_per_mol": {"ωB97M-V": 390.0, "PBE0-D3(BJ)": 370.6, "r²SCAN-D4": 361.6, "ωB97M(2)": 394.0, "CCSD(T)": 393.0}, "agreement": "The 5 values agree on its sign. They span 32 kJ/mol, or 8% of ωB97M-V's.", "its_parts_kJ_per_mol": {"ωB97M-V electronic energy": 399.0, "spin–orbit shift": 0.2, "PBE0-D3(BJ) zero-point energy": -10.3, "heating to 298 K": 1.1}, "PBE0-D3(BJ)_entropy_at_298_K_J_per_mol_K": 183, "ωB97M-V_Gibbs_energy_at_1_bar_kJ_per_mol": {"298 K": 336, "500 K": 297, "700 K": 260}, "D3(BJ)_dispersion's_part_of_PBE0's_value_kJ_per_mol": 19.5}, "the_broken_bond_in_PBE0-D3(BJ)": {"ligand": "NMe2", "distances_Å": {"Hf–N": 2.035}, "bond_order": 0.95, "relaxed_force_constant_N_per_m": 303, "ligand's_intrinsic_charge_e": -0.34, "ligand's_Bader_charge_e": -0.6, "electronic_energy_to_part_the_unrelaxed_fragments_kJ_per_mol": 402, "their_relaxation_afterwards_kJ_per_mol": {"the rest": -22, "the ligand": -1}}, "ceilings_on_the_rate": {"method": "A rough ceiling, as no path was searched: the equilibrium constant, times the rate at which the two products would rejoin if every collision of hard spheres 5 Å across did so, and at most kT/h. A barrier to rejoining, a change of spin or the need to line up makes the real rate lower, perhaps by powers of ten. It's the forward rate alone, in the high-pressure limit, so a small molecule at a reactor's pressure can be far slower, and a surface far faster. The rates aren't checked against measurements, and an error of 10 kJ/mol changes one 8-fold at 300 °C. The methods share their entropies, whose error can be tenfold too, and isn't in the spread.", "200 °C": {"log10_of_the_rate_per_s": {"ωB97M-V": -23.6, "PBE0-D3(BJ)": -21.5, "r²SCAN-D4": -20.5, "ωB97M(2)": -24.0, "CCSD(T)": -23.9}, "spread_across_methods_in_powers_of_ten": 3.6, "in_ωB97M-V": {"set_by": "the products' parting", "ΔH_kJ_per_mol": 388, "log10_of_the_prefactor_of_exp(−ΔH/RT)_per_s": 19.3}}, "300 °C": {"log10_of_the_rate_per_s": {"ωB97M-V": -16.1, "PBE0-D3(BJ)": -14.3, "r²SCAN-D4": -13.5, "ωB97M(2)": -16.5, "CCSD(T)": -16.4}, "spread_across_methods_in_powers_of_ten": 3.0, "in_ωB97M-V": {"set_by": "the products' parting", "ΔH_kJ_per_mol": 387, "log10_of_the_prefactor_of_exp(−ΔH/RT)_per_s": 19.2}}, "400 °C": {"log10_of_the_rate_per_s": {"ωB97M-V": -10.8, "PBE0-D3(BJ)": -9.3, "r²SCAN-D4": -8.6, "ωB97M(2)": -11.1, "CCSD(T)": -11.1}, "spread_across_methods_in_powers_of_ten": 2.5, "in_ωB97M-V": {"set_by": "the products' parting", "ΔH_kJ_per_mol": 386, "log10_of_the_prefactor_of_exp(−ΔH/RT)_per_s": 19.1}}}, "species": [{"species": "Hf(NMe2)3(OEt)", "name": "tris(dimethylamido)(ethoxo)hafnium", "formula": "C8H23HfN3O", "spin": "singlet", "starts_relaxed": {"by the learned potential": 40, "by DFT, until clearly higher": 2}, "in_PBE0-D3(BJ)": {"bonds_to_the_centre": [{"ligand": "NMe2", "count": 3, "distances_Å": {"Hf–N": 2.032}, "bond_order": 0.95, "relaxed_force_constant_N_per_m": 303, "ligand's_intrinsic_charge_e": -0.35}, {"ligand": "OEt", "count": 1, "distances_Å": {"Hf–O": 1.931}, "bond_order": 0.96, "relaxed_force_constant_N_per_m": 353, "ligand's_intrinsic_charge_e": -0.39}], "angles_degrees": {"N–Hf–N": [106, 107, 108], "N–Hf–O": [111, 112]}, "centre's_charge_e": {"intrinsic": 1.41, "Bader": 2.5}, "dipole_moment_D": 0.55, "highest_filled_level_eV": -5.85, "orbital_gap_eV": 5.55, "zero_point_energy_kJ_per_mol": 822.6, "entropy_at_298_K_J_per_mol_K": 643, "strongest_harmonic_infrared_bands_[cm⁻¹,km/mol]": [[991, 375], [1222, 559], [1291, 141], [2964, 693], [2998, 395]], "atoms_Å": "Hf 0.000 0.000 0.000; C 1.077 -2.346 -1.487; N 1.326 -1.500 -0.346; C 2.545 -1.848 0.335; H 0.980 -3.403 -1.199; H 0.143 -2.066 -1.989; H 1.880 -2.281 -2.236; H 2.710 -1.185 1.186; H 3.421 -1.773 -0.327; H 2.518 -2.881 0.714; C 0.319 1.090 2.932; N 0.742 1.075 1.556; C 1.800 2.021 1.300; H -0.040 2.084 3.238; H 1.141 0.822 3.611; H -0.492 0.377 3.091; H 2.700 1.797 1.891; H 2.094 2.008 0.245; H 1.499 3.052 1.540; C -2.986 -0.114 0.510; N -1.751 -0.857 0.584; C -1.957 -2.205 1.048; H -2.814 0.899 0.134; H -3.465 -0.020 1.496; H -3.713 -0.592 -0.162; H -1.012 -2.751 1.075; H -2.649 -2.760 0.397; H -2.385 -2.225 2.061; C 0.982 1.162 -3.618; C -0.138 1.750 -2.785; O -0.257 1.114 -1.556; H 1.936 1.254 -3.095; H 1.063 1.678 -4.577; H 0.801 0.103 -3.811; H 0.042 2.821 -2.623; H -1.087 1.668 -3.328"}}, {"species": "Hf(NMe2)2(OEt)", "name": "bis(dimethylamido)(ethoxo)hafnium", "formula": "C6H17HfN2O", "spin": "doublet", "⟨S²⟩_in_ωB97M-V": 0.752, "starts_relaxed": {"by the learned potential": 36, "by DFT, until clearly higher": 3}, "in_PBE0-D3(BJ)": {"bonds_to_the_centre": [{"ligand": "NMe2", "count": 2, "distances_Å": {"Hf–N": 2.029}, "bond_order": 0.98, "relaxed_force_constant_N_per_m": 301, "ligand's_intrinsic_charge_e": -0.35}, {"ligand": "OEt", "count": 1, "distances_Å": {"Hf–O": 1.91}, "bond_order": 1.05, "relaxed_force_constant_N_per_m": 383, "ligand's_intrinsic_charge_e": -0.35}], "angles_degrees": {"N–Hf–N": [123], "N–Hf–O": [116, 121]}, "centre's_charge_e": {"intrinsic": 1.03, "Bader": 1.92}, "centre's_intrinsic_spin_population": 1.05, "dipole_moment_D": 0.34, "highest_filled_level_eV": -4.12, "orbital_gap_eV": 3.08, "zero_point_energy_kJ_per_mol": 609.6, "entropy_at_298_K_J_per_mol_K": 546, "strongest_harmonic_infrared_bands_[cm⁻¹,km/mol]": [[987, 199], [1224, 562], [1292, 89], [2975, 452], [3012, 234]], "atoms_Å": "Hf 0.000 0.000 0.000; C 0.064 1.815 -2.556; N 0.257 1.661 -1.137; C 0.674 2.901 -0.523; H -0.280 0.884 -3.013; H 0.993 2.110 -3.064; H -0.689 2.583 -2.780; H -0.072 3.696 -0.665; H 0.821 2.778 0.554; H 1.624 3.262 -0.942; C -0.442 -2.135 -2.202; N -0.410 -1.814 -0.797; C -0.708 -2.968 0.019; H -0.188 -1.265 -2.814; H 0.280 -2.925 -2.452; H -1.435 -2.483 -2.519; H -0.675 -2.714 1.081; H 0.013 -3.780 -0.152; H -1.709 -3.368 -0.195; C 0.637 1.818 3.496; C 0.210 0.385 3.261; O 0.091 0.091 1.906; H 1.607 2.011 3.032; H -0.093 2.511 3.074; H 0.724 2.022 4.566; H -0.752 0.197 3.752; H 0.939 -0.300 3.711"}}, {"species": "NMe2", "name": "dimethylaminyl radical", "formula": "C2H6N", "smiles": "C[N]C", "spin": "doublet", "⟨S²⟩_in_ωB97M-V": 0.754}], "run_times": ["search over shapes, conformers and spins, with the learned potential OrbMol-v2, 3 runs (9 to 36 atoms): 11 to 449 s each on 4 vCPUs (AMD EPYC).", "PBE0-D3(BJ) relaxations and vibrations, in the DFT code, 2 runs (27 to 36 atoms): 1,172 to 1,239 s each on 16 vCPUs (AMD EPYC).", "single points in four functionals, with PBE0's charges and bond orders, in the DFT code, 2 runs (27 to 36 atoms): 257 to 407 s each on 16 vCPUs (AMD EPYC).", "PBE0-D3(BJ) relaxations and vibrations, in the DFT code (9 atoms): 16 s on 4 vCPUs (AMD EPYC).", "single points in four functionals, with PBE0's charges and bond orders, in the DFT code (9 atoms): 31 s on 4 vCPUs (AMD EPYC).", "PBE0 single points without and with spin–orbit coupling, in the DFT code (36 atoms): 51 s on 16 vCPUs (AMD EPYC).", "CCSD(T) in a triple-zeta basis, and MP2 in a quadruple-zeta one, in the DFT code (36 atoms): 84 s on one H200.", "PBE0 single points without and with spin–orbit coupling, in the DFT code (27 atoms): 249 s on 8 vCPUs (AMD EPYC).", "CCSD(T) in a triple-zeta basis, and MP2 in a quadruple-zeta one, in the DFT code (27 atoms): 160 s on one H100.", "PBE0 single points without and with spin–orbit coupling, in the DFT code (9 atoms): 23 s on 4 vCPUs (AMD EPYC).", "CCSD(T) in a triple-zeta basis, and MP2 in a quadruple-zeta one, in the DFT code (9 atoms): 28 s on 8 vCPUs (AMD EPYC).", "PBE0-D3(BJ) single points of the two unrelaxed fragments, in the DFT code (27 atoms): 30 s on 16 vCPUs (AMD EPYC)."]}